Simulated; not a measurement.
{"property": "binding energies and charge levels of a defect pair", "host": "rutile SnO₂", "formula": "SnO2", "space_group": "P4_2/mnm", "defect": "F on a site of O next to F on a site of O", "symbol": "F_O–F_O", "method": "The defects' values and the gaps are calculated by DFT, and not measured. The main ones are the hybrid HSE06's, with PBE0's and r²SCAN's beside them where those were obtained. The program is the DFT code, a plane-wave PAW code, at 420 eV, with one mean-value k-point in each supercell. In every functional the cell is held at r²SCAN's lattice, and the host's sites and the distances between them are r²SCAN's. At each charge r²SCAN relaxed many starts in the small cell (sites, bonds made or broken, spins and random moves), and the best of those in the main cell. HSE06 then relaxed the best few at the charges that might be stable, with further starts where a carrier might settle on one atom. PBE0, whose gap is wider, relaxed HSE06's lowest states again. Charged cells have Kumagai and Oba's correction (Phys. Rev. B 89, 195205), by our own code, with the static permittivity. Band edges are the perfect crystal's in the same functional, a hybrid's from a coarse mesh plus r²SCAN's change to a fine one, and they aren't shifted to the measured gap. As a check of the size, r²SCAN's lowest structures were relaxed again in the large cell. There is no spin–orbit coupling, dispersion term or vibrational energy. Each run's spin is collinear and fixed. Open shells with no net spin were tried only on dangling bonds in a covalent crystal, or where some moments had turned over by themselves. Holes on separate anions were mostly tried only with parallel spins, so their net spin is undecided.", "known_error": "Against 60 measured levels of pairs, most of them in Si and none a deep one in an oxide, this method's HSE06 missed by 0.09 eV on average and by at most 0.42, so close levels or spins may be in the wrong order, and 14 of the 60 came out metastable or at or beyond a band's edge. Against 18 measured binding energies HSE06 missed by 0.21 eV on average and by at most 0.74, nearly always binding too strongly. Other functionals' values weren't checked against measurements. Levels in wide-gap oxides and nitrides are probably less sure, since they move with the share of exact exchange. The large cell moved about 95% of r²SCAN's levels and bindings by 0.09 eV or less, though it tends to move a layered host's further. Searching 61 defects again, with three times the random moves, found a lower state in HSE06 for 5 of them, by 0.2 to 0.5 eV, and at 7 of 183 stable charges.", "definitions": "The two parts are nearest neighbours of their kinds of site, and an interstitial lies beside its partner or on an atom beside it. A binding energy is the separate parts' energy less the pair's, so it's positive where they attract. At a fixed charge the parts share it in the cheapest way that their counted states allow, which may leave a hole (h⁺) or an electron (e⁻) to the crystal. At a given Fermi level each has its own stable charge, and electrons come and go at that level. A neutral defect is the lowest of its neutral state and its charged ones with their carriers given to the crystal, at the band's edge or self-trapped. Each charge has the lowest sites, shape and spin that were found for it, so a level may join states on unlike sites. Levels are thermodynamic. Stable charges, structures and unlabelled values are HSE06's. A level at or just beyond an edge is of a localised state, and may lie inside the real gap, above all where HSE06's is too narrow. Another functional's values are for the same charges, from its own valence band, and may lie outside its own gap. They're left out where no such state was obtained in it, or its lowest isn't counted. A state isn't counted if a carrier has over 30% of its weight spread on the far half of the atoms, so shallow, hydrogen-like levels are missing, and such a donor or acceptor shows as charged across the gap. Nor is one in which the host breaks down at an extreme charge, by joining its anions with more holes than the parts bring or by further atoms leaving their sites, though most that have a milder charge's shape do count, as do most pairs with v_O at +2. Such states weren't searched in full. A state's energy is its cell's less the perfect cell's, with its electrons exchanged at the valence band's top and no reservoir for its atoms. Its nearest atoms are in Å from its middle. An atom's moment is the spin in its share of the cell, which can be a neighbour's dangling bond's. A small v is a vacancy.", "notes_with_values_in_HSE06_unless_they_name_another_method": [], "band_gap_eV": {"HSE06": 2.84, "PBE0": 3.55, "r2SCAN": 1.77}, "binding_energies": {"at_fixed_charge": [{"reaction": "F_O(+1) + F_O(+1) → F_O–F_O(+2)", "binding_eV": {"HSE06": -0.24, "PBE0": -0.24, "r2SCAN": -0.24, "r2SCAN_in_the_large_cell": -0.27}}], "by_fermi_level_in_HSE06": [{"fermi_level": "the valence band's top", "reaction": "F_O(+1) + F_O(+1) → F_O–F_O(+2)", "binding_eV": {"HSE06": -0.24}}, {"fermi_level": "mid-gap", "reaction": "F_O(+1) + F_O(+1) → F_O–F_O(+2)", "binding_eV": {"HSE06": -0.24}}, {"fermi_level": "the conduction band's bottom", "reaction": "F_O(+1) + F_O(+1) → F_O–F_O(+2)", "binding_eV": {"HSE06": -0.24}}], "between_neutral_defects_in_HSE06": {"binding_eV": {"HSE06": -0.24}, "with_their_carriers_in_the_crystal": ["F_O–F_O(+2)", "F_O(+1)"]}, "further_apart_in_r2SCAN": {"charge": 2, "about": "Some pairings beyond nearest neighbours, on the nearest pair's kinds of site, each relaxed once at its spin, with no search. A negative energy means that it's bound more strongly.", "pairings": [{"sites_apart_Å": 4.12, "energy_above_the_nearest_pair_eV": {"r2SCAN": 0.24}}, {"sites_apart_Å": 4.13, "energy_above_the_nearest_pair_eV": {"r2SCAN": 0.28}}, {"sites_apart_Å": 4.71, "energy_above_the_nearest_pair_eV": {"r2SCAN": 0.04}}, {"sites_apart_Å": 4.76, "energy_above_the_nearest_pair_eV": {"r2SCAN": -0.02}}, {"sites_apart_Å": 4.76, "energy_above_the_nearest_pair_eV": {"r2SCAN": 0.02}}, {"sites_apart_Å": 4.76, "energy_above_the_nearest_pair_eV": {"r2SCAN": 0.03}}]}}, "stable_charges_in_HSE06": [2], "charge_transition_levels": [], "parts_alone": {"F_O": {"stable_charges_in_HSE06": [1], "charge_transition_levels": []}}, "states": [{"method": "HSE06", "charge": 2, "stable_for_fermi_levels_eV": [0.0, 2.84], "net_spin_μB": 0, "structure": "One F lies on a 3-fold site of O, with 3 Sn at 2.21 Å and 3 O at 2.60 to 2.85 Å. One F lies on a 3-fold site of O, with 3 Sn at 2.21 Å and 3 O at 2.60 to 2.85 Å. Those two atoms are 3.44 Å apart.", "energy_eV": {"HSE06": -487.497}, "of_which_Kumagai_Oba_correction_eV": 0.579, "nearest_atoms": ["F 1.45 -0.94 0.00", "F -1.45 0.94 0.00", "Sn 2.47 0.08 -1.67", "Sn -2.47 -0.08 1.67", "Sn -2.47 -0.08 -1.67", "Sn 2.47 0.08 1.67", "Sn -0.12 -2.50 0.00", "Sn 0.12 2.50 0.00", "O -3.27 -0.92 0.00", "O 3.27 0.92 0.00", "O -0.93 3.26 -1.57", "O -0.93 3.26 1.57", "O 0.93 -3.26 -1.57", "O 0.93 -3.26 1.57", "O -0.91 -1.41 1.56", "O -0.91 -1.42 -1.56", "O 0.91 1.41 -1.56", "O 0.91 1.41 1.56"], "next_state_found": {"method": "HSE06", "higher_by_eV": {"HSE06": 0.09}, "net_spin_μB": 0, "structure": "One F lies on a 3-fold site of O, with 3 Sn at 2.20 to 2.24 Å and 3 O at 2.62 to 2.84 Å. One F lies on a 3-fold site of O, with 3 Sn at 2.20 to 2.24 Å and 3 O at 2.62 to 2.84 Å. Those two atoms are 3.15 Å apart."}}], "search": {"charges_tried": [0, 1, 2], "r2SCAN_relaxations_in_the_small_cell": 159, "r2SCAN_relaxations_in_the_main_cell": 6, "HSE06_relaxations": 3}, "host_crystal": {"lattice": "relaxed in r²SCAN", "primitive_cell_Å": ["0.0000 0.0000 3.2003", "4.7600 0.0000 0.0000", "0.0000 4.7600 0.0000"], "atoms_Å": ["Sn 0.0000 0.0000 0.0000", "Sn 2.3800 2.3800 1.6002", "O 1.4560 1.4560 0.0000", "O 3.3040 3.3040 0.0000", "O 0.9240 3.8361 1.6002", "O 3.8361 0.9240 1.6002"], "static_permittivity_in_r2SCAN_xx_yy_zz": [11.9, 11.9, 9.6], "supercells": {"small": {"atoms": 72, "nearest_image_Å": 9.6}, "main": {"atoms": 120, "nearest_image_Å": 12.4, "matrix": [[-2, 2, -1], [2, -1, -2], [-2, -2, 1]], "k_point": [0.188, -0.23, 0.25]}, "large": {"atoms": 288, "nearest_image_Å": 16.5}}}, "run_times": ["search of many r²SCAN relaxations, four at a time, in the small cell, 5 runs (72 atoms): 299 to 936 s each on 16 vCPUs (AMD EPYC).", "r²SCAN relaxation, in the main cell, 15 runs: 38 to 98 s each on 8 vCPUs (AMD EPYC).", "HSE06 band edges, in the primitive cell (6 atoms): 9 s on 32 vCPUs (AMD EPYC).", "r²SCAN band edges, in the primitive cell, 2 runs (6 atoms): 8 s each on 32 vCPUs (AMD EPYC).", "HSE06 relaxation, in the main cell, 4 runs: 5 to 6 s each on one H100.", "r²SCAN relaxation, in the large cell, 2 runs: 4 to 6 s each on one H100.", "PBE0 relaxation, in the main cell, 2 runs: 5 to 6 s each on one H100.", "PBE0 band edges, in the primitive cell (6 atoms): 8 s on 32 vCPUs (AMD EPYC)."]}